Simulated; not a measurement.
{"formula": "Pd3AgZn12", "space_group": "P4/mmm", "property": "Bader charges", "method": {"name": "r²SCAN, with Bader's analysis of the density", "program": "our DFT code", "known_error": "In our tests on over 100 crystals, our DFT code's and VASP's mean charges of an element differed by 0.01 e in the median, and by about 0.3 e at most, in perchlorates, where our DFT code's match a calculation with all the electrons."}, "notes": ["Sites are numbered by element in the order of the structure's list, and are given only where an element's atoms differ by 0.05 e or more.", "A Bader charge is not an oxidation state: in a salt it's usually smaller, and in an alloy it also counts how the atoms share the space.", "Our own script averages the atoms' charges, and gives any maximum of the density on a bond between two like atoms of a non-metal or metalloid to those atoms.", "Electrons between the atoms, as in an electride, count as an atom's unless the density has a maximum there."], "values": {"mean_charges_e": {"Pd": -0.65, "Ag": -0.37, "Zn": 0.19}, "charges_of_unlike_sites_e": {"Zn1": 0.21, "Zn2": 0.1, "Zn3": 0.23, "Zn4": 0.22, "Zn5": 0.17}, "mean_basin_volumes_Å3": {"Pd": 17.6, "Ag": 17.6, "Zn": 12.9}}, "structure": {"cell": {"a": 3.832, "c": 15.348}, "sites": [["Pd", "1a", 0, 0, 0], ["Pd", "2g", 0, 0, 0.2474], ["Ag", "1b", 0, 0, 0.5], ["Zn", "1c", 0.5, 0.5, 0], ["Zn", "1d", 0.5, 0.5, 0.5], ["Zn", "2h", 0.5, 0.5, 0.2462], ["Zn", "4i", 0, 0.5, 0.1233], ["Zn", "4i", 0, 0.5, 0.37]], "relaxed_in": "r²SCAN", "starting_structure": "a calculated one from the Alexandria database"}, "ground_state": {"method": "r²SCAN", "program": "our DFT code", "energy_above_hull_meV_per_atom": 30, "magnetic_order": "none"}, "run_times": {"this_property": ["Our DFT code, r²SCAN single point with Bader charges (16 atoms, 972 k-points): 24 s on 16 vCPUs (AMD EPYC)."]}}